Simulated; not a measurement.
{"material": "amorphous Si₆₄Ca₂₆B₁₀ oxynitride with 39% N", "family": "silicate glasses and oxynitrides", "design": {"base": "Si", "second": "B", "second_percent": 10, "third": "Ca", "third_percent": 26, "fourth": null, "fourth_percent": 0, "nitrogen": 39}, "nominal_atomic_percent": {"B": 4.14, "Ca": 10.77, "N": 22.85, "O": 35.73, "Si": 26.51}, "method": "One cell of this glass, which learned potentials quenched from the melt and DFT then relaxed. One cell's values scatter about the glass's. Springs kept the hot anions from pairing. So fast a quench leaves more disorder than a real glass has, and the composition may really crystallise or unmix. VASP then calculated the cells in r²SCAN+rVV10 at one k-point, without spin. A cell counts as relaxed if no force is over 0.15 eV/Å. A learned potential proposes how the ions follow a strain or a field, and directions in which it slides are pinned. That can leave one cell's modulus a fifth too high. The moduli are Voigt's averages, an upper bound. Neighbours are counted within 1.32 times the cation's usual distance to its three nearest anions, and their means are over the cations. The mean bond length averages each kind of bond's median. The formation energy is from the elements' crystals and molecules, whose runs had their own cutoff and k-meshes, with no correction. The electrons' responses are plain r²SCAN's. The spectrum is of independent electrons on a finer mesh, with the empty bands raised by HSE06's shift. Tauc's line is fitted where α is 30,000 to 200,000 per cm, and no gap is given where it ends well below the cells' lowest transitions. The index is at 633 nm, from ε∞ in a finite field, with that spectrum's dispersion.", "check_against_measurements": {"summary": "Against measurements on dense films and bulk glasses of oxides and oxynitrides, this method's mean error, and its root-mean-square error in a change, were: density 1% low and 5% (45 cases); Young's modulus 18% low and 21% (29 cases); index 1% high and 3% (34 cases); dielectric constant κ 3% low and 37% (76 cases); Tauc gap 13% low and 23% (31 cases, and 1 with no value). Over amorphous materials of all sorts, they were 1% high and 2% for 50 bond lengths, and 1% high and 13% for 53 coordination numbers. No formation energy or thermal conductivity was compared.", "properties": {"density": {"bar": "met", "least_change_taken_as_resolved": "12%"}, "Young's modulus": {"bar": "missed, with an error in a change of 21% (23% among films), against a bar of 11% and 64% for predicting no change", "least_change_taken_as_resolved": "26%"}, "refractive index": {"bar": "missed, with an error in a change of 4.1% among films, against a bar of 3.5% and 19% for predicting no change", "least_change_taken_as_resolved": "7%"}, "dielectric constant κ": {"bar": "missed, with an error in a change of 37% (45% among films), against a bar of 15% and 90% for predicting no change", "least_change_taken_as_resolved": "45%"}, "Tauc gap": {"bar": "missed, with an error in a change of 23%, against a bar of 9% and 39% for predicting no change", "least_change_taken_as_resolved": "26%"}, "mean bond length": {"bar": "missed, with an error in a change of 2.7% among films, against a bar of 2% and 22% for predicting no change", "least_change_taken_as_resolved": "4%"}, "mean coordination number": {"bar": "missed, with an error in a change of 13% (15% among films), against a bar of 10% and 69% for predicting no change", "least_change_taken_as_resolved": "17%"}}}, "atoms_in_the_cell": {"B": 4, "Ca": 11, "N": 22, "O": 34, "Si": 25}, "density_g_per_cm3": 2.796, "youngs_modulus_gpa": 103.22, "mean_coordination": 4.475, "mean_bond_length_angstrom": 1.951, "formation_energy_ev_per_atom": -2.289, "static_dielectric_constant": 8.55, "refractive_index": 1.768, "tauc_gap_ev": 5.341, "bulk_modulus_gpa": 78.085, "shear_modulus_gpa": 40.33, "electronic_dielectric_constant": 3.057, "hse06_gap_between_levels_at_gamma_ev": 4.684, "failures": [], "structure_from_the_learned_potential": {"cubic_cell_side_angstrom": 10.686, "positions_angstrom": {"B": [[7.273, 8.306, 4.766], [3.638, 6.947, 2.335], [3.111, 9.261, 1.365], [8.671, 3.39, 8.7]], "Ca": [[3.704, 2.677, 8.992], [6.507, 0.971, 7.588], [2.252, 9.675, 8.747], [10.589, 3.115, 3.208], [4.044, 3.758, 5.584], [6.356, 7.96, 1.679], [0.995, 2.091, 7.22], [10.487, 8.728, 2.554], [6.465, 5.161, 3.38], [3.201, 7.44, 6.086], [3.361, 3.303, 2.038]], "N": [[2.837, 9.726, 6.4], [0.352, 10.591, 7.078], [0.084, 6.647, 3.609], [7.338, 3.258, 9.307], [2.182, 4.471, 7.753], [1.669, 7.299, 8.248], [4.865, 3.951, 10.493], [8.449, 3.607, 7.252], [9.443, 8.914, 0.269], [7.251, 8.165, 8.913], [7.058, 4.752, 1.098], [4.335, 5.822, 1.888], [6.097, 10.072, 0.627], [9.583, 8.299, 8.132], [6.542, 0.679, 3.129], [8.26, 6.582, 2.459], [3.794, 0.02, 3.964], [6.212, 8.795, 3.968], [8.146, 10.179, 6.978], [0.115, 3.678, 5.671], [10.407, 5.805, 6.97], [7.083, 7.736, 6.136]], "O": [[6.502, 2.19, 1.226], [8.636, 8.157, 4.39], [9.405, 0.348, 9.208], [3.228, 5.94, 9.982], [1.035, 10.144, 4.343], [3.176, 1.747, 6.233], [1.7, 1.626, 3.072], [2.052, 9.657, 2.145], [7.904, 3.127, 3.482], [0.774, 5.35, 9.975], [8.756, 6.403, 10.358], [5.564, 6.787, 10.348], [4.937, 0.842, 9.22], [5.4, 0.182, 5.734], [3.913, 8.203, 1.698], [5.226, 3.149, 3.559], [1.751, 1.333, 9.164], [0.652, 8.159, 5.99], [9.881, 3.379, 9.304], [8.586, 5.422, 4.983], [2.728, 7.017, 3.373], [8.554, 0.633, 1.109], [0.87, 2.949, 0.524], [4.935, 7.138, 7.646], [1.719, 4.491, 2.999], [6.742, 5.5, 7.622], [5.193, 5.807, 5.391], [3.351, 9.926, 0.205], [4.698, 9.044, 9.137], [3.046, 1.692, 0.625], [5.562, 3.117, 7.18], [2.08, 5.586, 5.327], [9.766, 4.553, 1.15], [0.425, 0.39, 0.538]], "Si": [[6.576, 2.385, 3.088], [9.612, 10.566, 0.082], [6.94, 0.543, 1.428], [3.709, 0.31, 5.707], [10.66, 4.112, 10.559], [6.021, 6.49, 6.568], [4.544, 5.561, 0.202], [8.463, 5.593, 1.11], [5.617, 7.726, 9.039], [7.887, 8.576, 7.367], [2.204, 0.149, 3.336], [4.87, 10.287, 10.225], [1.543, 5.892, 3.73], [5.54, 10.332, 4.093], [9.43, 4.595, 6.18], [0.21, 7.366, 7.389], [1.187, 9.713, 5.932], [9.605, 10.217, 7.788], [1.569, 1.516, 0.077], [8.795, 7.916, 9.769], [1.108, 4.852, 6.473], [6.815, 3.91, 7.769], [1.992, 5.766, 8.944], [6.475, 3.574, 0.129], [9.142, 6.61, 3.894]]}}, "structure_relaxed_by_dft": {"cubic_cell_side_angstrom": 10.658, "positions_angstrom": {"B": [[7.245, 8.279, 4.75], [3.655, 6.925, 2.368], [3.099, 9.209, 1.342], [8.665, 3.342, 8.693]], "Ca": [[3.718, 2.733, 8.815], [6.456, 0.917, 7.577], [2.281, 9.648, 8.662], [10.53, 3.122, 3.28], [4.009, 3.742, 5.495], [6.346, 7.919, 1.665], [0.929, 2.102, 7.307], [10.465, 8.702, 2.541], [6.443, 5.145, 3.363], [3.228, 7.439, 6.011], [3.327, 3.285, 1.999]], "N": [[2.82, 9.7, 6.34], [0.347, 10.584, 7.038], [0.1, 6.623, 3.608], [7.319, 3.197, 9.283], [2.165, 4.46, 7.792], [1.69, 7.297, 8.203], [4.831, 3.953, 10.429], [8.445, 3.574, 7.24], [9.411, 8.91, 0.277], [7.244, 8.12, 8.882], [7.035, 4.728, 1.071], [4.353, 5.807, 1.902], [6.051, 10.028, 0.626], [9.571, 8.293, 8.12], [6.514, 0.671, 3.123], [8.257, 6.538, 2.448], [3.761, 0.066, 3.927], [6.174, 8.757, 3.953], [8.116, 10.145, 6.938], [0.133, 3.668, 5.695], [10.374, 5.798, 6.976], [7.063, 7.695, 6.117]], "O": [[6.435, 2.186, 1.232], [8.611, 8.127, 4.368], [9.376, 0.367, 9.165], [3.177, 5.955, 10.023], [1.025, 10.089, 4.288], [3.149, 1.761, 6.253], [1.593, 1.638, 3.093], [2.033, 9.637, 2.095], [7.869, 3.126, 3.485], [0.715, 5.419, 9.948], [8.746, 6.384, 10.34], [5.505, 6.822, 10.321], [4.919, 0.918, 9.247], [5.362, 0.184, 5.712], [3.919, 8.189, 1.743], [5.189, 3.148, 3.546], [1.859, 1.295, 9.173], [0.624, 8.152, 5.967], [9.889, 3.333, 9.295], [8.569, 5.398, 4.979], [2.754, 6.988, 3.422], [8.492, 0.652, 1.082], [1.093, 3.03, 0.423], [4.912, 7.104, 7.627], [1.742, 4.458, 3.044], [6.726, 5.46, 7.609], [5.173, 5.781, 5.37], [3.329, 9.774, 0.123], [4.753, 9.114, 8.996], [3.046, 1.477, 0.827], [5.548, 3.096, 7.128], [2.083, 5.571, 5.357], [9.754, 4.475, 1.141], [0.38, 0.477, 0.548]], "Si": [[6.54, 2.373, 3.086], [9.567, 10.568, 0.076], [6.885, 0.541, 1.421], [3.674, 0.334, 5.675], [0.027, 4.105, 10.52], [6.005, 6.451, 6.557], [4.524, 5.56, 0.21], [8.453, 5.545, 1.1], [5.601, 7.739, 8.998], [7.879, 8.54, 7.337], [2.175, 0.173, 3.281], [4.837, 10.285, 10.187], [1.553, 5.869, 3.757], [5.5, 10.298, 4.072], [9.414, 4.585, 6.182], [0.22, 7.36, 7.369], [1.169, 9.698, 5.883], [9.576, 10.193, 7.749], [1.631, 1.482, 0.113], [8.779, 7.897, 9.748], [1.111, 4.843, 6.502], [6.809, 3.865, 7.748], [1.98, 5.785, 8.946], [6.432, 3.549, 0.117], [9.129, 6.583, 3.886]]}}, "run_times": ["melt and quench on the learned potential PET-MAD-S 1.6 (with VASP's single points, to correct its pressure), 6 runs (96 to 104 atoms): 6,966 to 10,180 s each on 4 vCPUs (AMD EPYC).", "r²SCAN+rVV10 relaxation in VASP, 6 runs (96 to 104 atoms): 192 to 731 s each on 16 vCPUs (AMD EPYC, Intel Xeon).", "r²SCAN response to a field in VASP, 4 runs (96 to 97 atoms): 684 to 1,124 s each on 16 vCPUs (AMD EPYC, Intel Xeon).", "r²SCAN+rVV10 force constants in VASP, 4 runs (96 to 97 atoms): 311 to 598 s each on 16 vCPUs (AMD EPYC).", "r²SCAN+rVV10 elastic constants in VASP, 6 runs (96 to 104 atoms): 444 to 1,217 s each on 16 vCPUs (AMD EPYC, Intel Xeon).", "HSE06 levels in VASP, 4 runs (96 to 97 atoms): 87 to 188 s each on 16 vCPUs (AMD EPYC).", "r²SCAN optical spectrum in VASP, 4 runs (96 to 97 atoms): 452 to 714 s each on 16 vCPUs (AMD EPYC, Intel Xeon)."]}